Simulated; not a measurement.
{"formula": "Hf2GeSi", "space_group": "P2_1/m", "property": "relaxed structure and formation energy", "method": {"name": "r²SCAN", "program": "dft", "known_error": "On alloys and other crystals with few anions or none in our tests, it missed measured formation enthalpies by 0.05 eV per atom and volumes by 1.5% on average. Its competing phases and elements may have used any of our builds. Put on one zero, their energies agreed within 0.13 meV per atom in nine of ten, but about one magnetic run in fifty ended in another state."}, "notes": ["A learned potential took the relaxation's first steps, and DFT finished it. No distortion of lower symmetry was looked for, except any that an order of spins or orbitals brings, so the crystal may be unstable against one.", "The values with spin–orbit coupling rest on a further run, with no atom moved. All the others leave it out.", "The hull is built from a list of measured and predicted phases of these elements, in the same method. Most of those were relaxed by a learned potential and then loosely by DFT, which in a few left the potential's cell as it was.", "In our tests the cohesive energies of 22 transition metals missed by 0.4 eV per atom on average, and a compound carries its elements' errors in proportion.", "The states at the Fermi level are averaged over about 0.1 eV.", "A label such as Hf1 counts that element's sites, in the structure's order.", "The formation energy is relative to hcp Hf, diamond Ge and diamond Si."], "caution": "Some of these results are doubtful; see the notes after them.", "structure": {"cell": {"a": 5.272, "b": 3.829, "c": 6.947, "beta": 90.26}, "sites": [["Hf", "2e", 0.1253, 0.25, 0.1675], ["Hf", "2e", 0.3658, 0.25, 0.686], ["Ge", "2e", 0.8421, 0.25, 0.5494], ["Si", "2e", 0.6368, 0.25, 0.042]], "relaxed_in": "r²SCAN", "before_relaxation": {"source": "a guess, made by putting other elements into another crystal's structure, and relaxing or resizing it with learned potentials", "space_group": "P2_1/m", "cell": {"a": 5.301, "b": 3.765, "c": 7.027, "beta": 90.33}, "sites": [["Hf", "2e", 0.1221, 0.25, 0.168], ["Hf", "2e", 0.3665, 0.25, 0.6855], ["Ge", "2e", 0.842, 0.25, 0.5505], ["Si", "2e", 0.635, 0.25, 0.0415]]}}, "values": {"formation_energy_eV_per_atom": -0.777, "energy_above_hull_meV_per_atom": 0, "cohesive_energy_eV_per_atom": 6.09, "band_gap_eV": 0.0, "states_at_fermi_level_per_eV_per_atom": 0.18, "unenhanced_sommerfeld_coefficient_mJ_per_K2_per_mol_of_atoms": 0.42, "density_g_per_cm3": 10.84, "volume_Å3_per_atom": 17.53, "magnetic_order": "none", "formation_energy_with_spin_orbit_eV_per_atom": -0.781, "band_gap_with_spin_orbit_eV": 0.0, "states_at_fermi_level_with_spin_orbit_per_eV_per_atom": 0.15, "dimensions_of_bonding": 3, "is_polar": false, "nearest_neighbours_Å": {"Si–Si": 2.47, "Ge–Ge": 2.63, "Hf–Ge": 2.69, "Hf–Si": 2.69}, "neighbours": {"Hf1": "4 Si (1 at 2.71, 2 at 2.72 and 1 at 2.84 Å), 3 Ge (2 at 2.75 and 1 at 3.05 Å) and 7 Hf at 3.29 to 3.58 Å", "Hf2": "4 Ge (1 at 2.69, 2 at 2.74 and 1 at 2.92 Å), 3 Si (2 at 2.69 and 1 at 2.85 Å) and 7 Hf at 3.38 to 3.58 Å", "Ge": "2 Ge at 2.63 Å and 7 Hf at 2.69 to 3.05 Å", "Si": "2 Si at 2.47 Å and 7 Hf at 2.69 to 2.85 Å"}, "shortest_distances_of_other_pairs_Å": {"Ge–Si": 3.59}, "lowest_mixture_of_other_formulas": [{"formula": "HfSi", "space_group": "Pnma", "share_of_atoms": 0.5, "formation_energy_eV_per_atom": -0.857, "structure_is_from": "the Materials Project"}, {"formula": "Hf5Ge4", "space_group": "Pnma", "share_of_atoms": 0.375, "formation_energy_eV_per_atom": -0.763, "structure_is_from": "the Materials Project"}, {"formula": "HfGe2", "space_group": "Cmcm", "share_of_atoms": 0.125, "formation_energy_eV_per_atom": -0.479, "structure_is_from": "the Materials Project"}], "energy_above_that_mixture_meV_per_atom": -2}, "notes_on_the_results": {"notes": ["Learned potentials relaxed some other structures of this formula and put them higher, and DFT didn't calculate them, so one may still be lower.", "The relaxed crystal is itself among the listed phases, one built by analogy with a form of Ce₂GeSi.", "No lower state came from starting with parallel spins.", "It has no gap, as the valence and conduction bands overlap, by at least 0.53 eV.", "With spin–orbit coupling it has no gap, as the valence and conduction bands overlap by at least 0.40 eV. Without it there is none, as they overlap by at least 0.53 eV. The two overlaps come from different k-points, so a change in them needn't all be the coupling's."]}, "run_times": {"relaxation_and_ground_state": ["The learned potential PET-MAD, first guess at the structure, which DFT may not use (8 atoms): 14 s on 4 vCPUs (AMD EPYC).", "r²SCAN single point, 4 runs (8 atoms): from 11 s (72 k-points, spin-polarised) to 20 s (224 k-points, spin-polarised, light settings) on 4 vCPUs (AMD EPYC), summing to 60 s.", "r²SCAN single point (8 atoms, 630 k-points): 12 s on 16 vCPUs (AMD EPYC).", "r²SCAN relaxation, 2 runs (8 atoms): 14 s (280 k-points, 6 steps) and 16 s (630 k-points, 4 steps) on 16 vCPUs (AMD EPYC).", "r²SCAN single point with band energies, 2 runs (8 atoms, 320 k-points): 16 s (bands at 435 k-points) and 34 s (bands at 1,446 k-points) on 16 vCPUs (AMD EPYC).", "r²SCAN single point with band energies, 2 runs (8 atoms, 320 k-points): 21 s (bands at 65 k-points) and 21 s (bands at 45 k-points) on 4 vCPUs (AMD EPYC).", "r²SCAN single point with density of states (8 atoms, 144 k-points, 1,152-point k-mesh for the density of states): 11 s on 16 vCPUs (AMD EPYC).", "r²SCAN+SOC single point with density of states (8 atoms, 144 k-points, 1,152-point k-mesh for the density of states): 45 s on 16 vCPUs (AMD EPYC).", "r²SCAN+SOC single point with band energies (8 atoms, 144 k-points, bands at 15 k-points): 14 s on 16 vCPUs (AMD EPYC).", "Together these used 51 vCPU-minutes."]}}